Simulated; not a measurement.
{"formula": "CsRbTiF6", "space_group": "P312", "property": "refractive index and optical absorption", "method": {"name": "r²SCAN by independent particles, moved to HSE06's gap, without excitons, local fields, phonons or spin–orbit coupling", "program": "dft", "known_error": "In our tests on 54 crystals with direct gaps over 1.2 eV, it missed the refractive index measured below the gap by 3% on average, while Abbe numbers were about a quarter too high, and absorption near the edge was often only half the measured."}, "notes": ["The onsets share the error of HSE06's gap. We have no test on such crystals, and in our tests on other compounds of early transition metals HSE06 was usually wider than the measured gap, mostly an edge of absorption, by 0.4 to 1.0 eV.", "The remaining notes are on the crystal's structure and ground state.", "The gap of a halide in r²SCAN is typically 25 to 35% too narrow, by our tests."], "values": {"refractive_index_at_long_wavelengths": 1.43, "electronic_permittivity": 2.04, "refractive_index_at_589_nm": 1.44, "refractive_index_at_589_nm_by_polarisation": {"across c": 1.44, "along c": 1.43}, "birefringence_at_long_wavelengths": 0.011, "birefringence_at_589_nm": 0.011, "abbe_number": 59, "onset_of_direct_absorption_at_1_per_μm_eV": 7.28, "onset_above_band_gap_eV": 0.05, "onset_of_direct_absorption_at_10_per_μm_eV": 7.63, "direct_absorption_at_589_nm_per_μm": 0, "efficiency_of_an_ideal_solar_cell_0.5_μm_thick_by_direct_absorption_percent": 0.0}, "structure": {"cell": {"a": 6.476, "c": 5.577}, "sites": [["Cs", "1a", 0, 0, 0], ["Rb", "1d", "1/3", "2/3", 0.5], ["Ti", "1f", "2/3", "1/3", 0.5], ["F", "6l", 0.4275, 0.0956, 0.6917]], "relaxed_in": "r²SCAN", "starting_structure": "a calculated one from the Alexandria database"}, "ground_state": {"method": "r²SCAN", "program": "dft", "energy_above_hull_meV_per_atom": 62, "magnetic_order": "none"}, "notes_on_the_results": {"notes": ["Every transition is moved up by 1.65 eV, which makes the least direct gap 7.23 eV, as in HSE06. That is also its band gap.", "The transition across r²SCAN's least direct gap, at Γ, is forbidden or nearly so: its Kane energy 2|p|²/m is under 0.01 eV. The first transition at that point whose mean Kane energy is 1 eV or more lies 2.28 eV higher.", "The polarisations' onsets lie close together: their spread, from where one reaches 1 per μm to where all do, is 0.01 eV.", "Up to 14 eV, the mean ε₂, smoothed by 0.1 eV, has 5 peaks, of which the lowest in energy and the most prominent are 5.8 at 7.8 eV, 1.1 at 8.7 eV, 3.7 at 10.3 eV and 3.6 at 11.2 eV."]}, "run_times": {"this_property": ["HSE06 single point with band energies (9 atoms, 36 k-points, bands at 3 k-points): 20 s on 16 vCPUs (Intel Xeon).", "r²SCAN single point with independent-particle optics (9 atoms, 96 k-points, 83 bands, k·p interpolation between the k-points): 38 s on 4 vCPUs (Intel Xeon).", "r²SCAN single point with independent-particle optics (9 atoms, 96 k-points, 1 k-point for the optics, 30 empty bands): 12 s on 4 vCPUs (Intel Xeon).", "Together these used 8.7 vCPU-minutes."]}}